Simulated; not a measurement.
{"formula": "K2CdSnCl6", "space_group": "R3", "property": "spin–orbit splittings at the band edges", "method": {"name": "r²SCAN with spin–orbit coupling", "program": "dft", "known_error": "In our tests on 11 semiconductors with no atom heavier than tellurium, r²SCAN's split-off energies were typically 5% under the measured ones (in Carrier and Wei, arXiv:cond-mat/0403409), while its gaps are usually too narrow, and its spin splittings have had only one test against measurement (Sakano et al., arXiv:1205.3005)."}, "notes": ["The bands, and so the gap, were made self-consistent with spin–orbit coupling, with no atom moved.", "Coordinates of k are in the reciprocal axes of the conventional cell.", "The remaining notes are on the crystal's structure and ground state.", "The gap of a halide in r²SCAN+rVV10 is typically 25 to 35% too narrow, by our tests."], "values": {"r²SCAN_gap_without_the_coupling_eV": 2.68, "r²SCAN_gap_with_the_coupling_eV": 2.65, "valence_top_at": "zone-boundary point k = (0, 0.5, 1)", "conduction_bottom_at": "zone-boundary point k = (0.5, 0, 0.5)", "valence_spin_splitting_meV": 0, "valence_spin_splitting_coefficient_α_eV_Å": "under 0.05", "conduction_spin_splitting_meV": 0, "conduction_spin_splitting_coefficient_α_eV_Å": "under 0.05"}, "structure": {"cell": {"a": 7.456, "c": 18.014}, "sites": [["K", "3a", 0, 0, 0], ["K", "3a", 0, 0, 0.5002], ["Cd", "3a", 0, 0, 0.7273], ["Sn", "3a", 0, 0, 0.2281], ["Cl", "9b", 0.0051, 0.4121, 0.4692], ["Cl", "9b", 0.0863, 0.7304, 0.3059]], "relaxed_in": "r²SCAN+rVV10", "starting_structure": "a calculated one from the Alexandria database"}, "ground_state": {"method": "r²SCAN+rVV10", "program": "dft", "energy_above_hull_meV_per_atom": 46, "magnetic_order": "none"}, "notes_on_the_results": {"notes": ["Without the coupling, neither edge is a threefold level that lies clear of the other bands, so no split-off energy is given.", "Spins at the valence edge: the band's two branches lie within 1 meV of each other. Near the zone-boundary point k = (0, 0.5, 1) they have no splitting that is linear in k, or one with a coefficient under 0.05 eV Å. The fit gives about 0.010, which is too small to be resolved here.", "Spins at the conduction edge: the band's two branches lie within 1 meV of each other. Near the zone-boundary point k = (0.5, 0, 0.5) they have no splitting that is linear in k, or one with a coefficient under 0.05 eV Å. The fit gives about 0.036, which is too small to be resolved here."]}, "run_times": {"this_property": ["r²SCAN single point, 2 runs (10 atoms): 9 s (3×3×3 k-mesh) and 28 s (5×5×5 k-mesh) on 4 vCPUs (Intel Xeon).", "r²SCAN single point with band energies, 2 runs (10 atoms, 3×3×3 k-mesh): 12 s (bands at 17 k-points) and 24 s (bands at 42 k-points) on 4 vCPUs (Intel Xeon).", "r²SCAN+SOC single point with band energies (10 atoms, 3×3×3 k-mesh, with a search for the band edges over many further k-points): 41 s on 16 vCPUs (Intel Xeon).", "Together these used 16 vCPU-minutes."]}}